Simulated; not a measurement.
{"formula": "Cs2La2HfSe6", "space_group": "C2/m", "property": "orbital make-up of the electronic states", "method": {"name": "r²SCAN+rVV10, with Löwdin's projections of the states", "program": "our DFT code", "known_error": "In our tests on 61 crystals, our DFT code and VASP agreed within 0.05 eV on a centre and 1 point on a share nine times in ten, but another choice of orbitals often changes a share by 10 to 60% of itself, and typically moves a centre by 0.1 eV, or by 0.3 for an early metal's d and 0.7 for a metal's p."}, "notes": ["Our DFT code projects the states on free atoms' orbitals, made orthogonal by Löwdin's method, and our own script averages over energy, so counts and shares are approximate.", "A shell's centre is the mean energy of the middle 80% of its filled states, over all its element's atoms, and its marks are the means around their 10% and 90% points. Its count includes its share of the bonds, so a formally empty shell has one too.", "Energies are from the valence-band top, and states are counted down to −12 eV, or −17 for Cs 5p, La 5d, Hf 5d and Se 4p. A shell may have gaps between its marks, so its centre is a mean and needn't be a level. Weight in a distant band can pull a mark far out, and the centre too.", "The shares of the highest filled and the lowest empty state are means over any states that are degenerate with them. Those within 0.3 eV can differ, since a flatter band nearby can outweigh that state.", "The rest of the states lies in shells that aren't named, such as most elements' outer s, or in no orbital, as between the atoms. Most metals' empty p shells aren't projected on, so their neighbours' counts and shares take in part of that weight.", "The empty d shell of Cs isn't projected on, so the other atoms' shares take in part of that weight.", "The d shell of La is wide enough to take in part of the neighbours' states, so its weight in the filled states can be too high.", "The f shell of La is empty in the free atom, so its count is mixed in from other states, and its weight in the filled states depends much on the projection.", "r²SCAN puts the empty f levels of La too low, so their share of the lowest empty states can be too high.", "These states are calculated without spin–orbit coupling, which would split Cs 5p, Hf 5d and Se 4p.", "The remaining notes are on the crystal's structure and ground state.", "The gap in r²SCAN+rVV10 is typically 20 to 30% too narrow, by our tests.", "With spin–orbit coupling a gap in r²SCAN+rVV10 is usually too narrow, so it needn't be nearer the real one than the gap without."], "values": {"filled_shells": {"Cs 5p": {"electrons_per_atom": 6.0, "centre_eV": -8.01, "lower_mark_eV": -8.3, "upper_mark_eV": -7.8}, "La 5d": {"electrons_per_atom": 1.7, "centre_eV": null, "lower_mark_eV": null, "upper_mark_eV": -0.8}, "La 4f": {"electrons_per_atom": 0.2, "centre_eV": -0.76, "lower_mark_eV": -3.7, "upper_mark_eV": -0.2}, "Hf 5d": {"electrons_per_atom": 2.5, "centre_eV": null, "lower_mark_eV": null, "upper_mark_eV": -1.5}, "Se 4p": {"electrons_per_atom": 4.8, "centre_eV": -1.4, "lower_mark_eV": -2.6, "upper_mark_eV": -0.3}}, "shares_within_0.3_eV_of_the_valence_band_top_percent": {"Se 4p": 90, "La 4f": 4, "La 5d": 2, "the rest": 3}, "shares_within_0.3_eV_of_the_conduction_band_bottom_percent": {"La 5d": 44, "Hf 5d": 30, "Se 4p": 11, "La 4f": 3, "the rest": 12}, "shares_of_the_highest_filled_state_percent": {"Se 4p": 91, "La 4f": 6, "La 5d": 1, "the rest": 2}, "shares_of_the_lowest_empty_state_percent": {"La 5d": 42, "Hf 5d": 29, "Se 4p": 11, "La 4f": 1, "the rest": 17}}, "structure": {"cell": {"a": 7.378, "b": 12.624, "c": 8.801, "beta": 106.96}, "sites": [["Cs", "4g", 0, 0.1737, 0], ["La", "4h", 0, 0.3335, 0.5], ["Hf", "2c", 0, 0, 0.5], ["Se", "4i", 0.2361, 0, 0.3159], ["Se", "8j", 0.217, 0.1512, 0.6854]], "relaxed_in": "r²SCAN+rVV10", "starting_structure": "a calculated one from the Alexandria database"}, "ground_state": {"method": "r²SCAN+rVV10", "program": "our DFT code", "energy_above_hull_meV_per_atom": 39, "magnetic_order": "none"}, "notes_on_the_results": {"notes": ["Part of La 5d lies far down, among the s bands, which pull its lower mark down to −11.0 eV, and can pull its centre too, which comes out at −2.58 eV, so neither is given as a value.", "Part of Hf 5d lies far down, among the s bands, which pull its lower mark down to −9.3 eV, and can pull its centre too, which comes out at −2.53 eV, so neither is given as a value.", "The highest energy at which Cs 5p holds most of the states is −7.77 eV, and the next band begins 4.40 eV above that."]}, "run_times": {"this_property": ["Our DFT code, r²SCAN+rVV10 single point with density of states (11 atoms, 48 k-points, 567-point k-mesh for the density of states): 78 s on 16 vCPUs (Intel Xeon)."]}}